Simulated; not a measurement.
{"formula": "MgHfRuPt", "space_group": "F-43m", "property": "relaxed structure and formation energy", "method": {"name": "r²SCAN", "program": "dft", "known_error": "On alloys and other crystals with few anions or none in our tests, it missed measured formation enthalpies by 0.05 eV per atom and volumes by 1.5% on average. Its competing phases and elements may have used any of our builds. Put on one zero, their energies agreed within 0.13 meV per atom in nine of ten, but about one magnetic run in fifty ended in another state."}, "notes": ["A learned potential took the relaxation's first steps, and DFT finished it. No distortion of lower symmetry was looked for, except any that an order of spins or orbitals brings, so the crystal may be unstable against one.", "The values with spin–orbit coupling rest on a further run, with no atom moved. All the others leave it out.", "The hull is built from a list of measured and predicted phases of these elements, in the same method. Most of those were relaxed by a learned potential and then loosely by DFT, which in a few left the potential's cell as it was.", "In our tests the cohesive energies of 22 transition metals missed by 0.4 eV per atom on average, and a compound carries its elements' errors in proportion.", "The states at the Fermi level are averaged over about 0.1 eV.", "Our list of phases has no other structure of this formula, so none was compared."], "values": {"formation_energy_eV_per_atom": -0.819, "energy_above_hull_meV_per_atom": 69, "cohesive_energy_eV_per_atom": 5.83, "band_gap_eV": 0.0, "states_at_fermi_level_per_eV_per_atom": 0.1, "unenhanced_sommerfeld_coefficient_mJ_per_K2_per_mol_of_atoms": 0.23, "density_g_per_cm3": 12.81, "volume_Å3_per_atom": 16.17, "magnetic_order": "none", "formation_energy_with_spin_orbit_eV_per_atom": -0.817, "band_gap_with_spin_orbit_eV": 0.0, "states_at_fermi_level_with_spin_orbit_per_eV_per_atom": 0.07, "dimensions_of_bonding": 3, "is_polar": false, "nearest_neighbours_Å": {"Hf–Ru": 2.76, "Mg–Pt": 2.76, "Mg–Ru": 2.76}, "neighbours": {"Mg": "4 Ru at 2.76 Å, 4 Pt at 2.76 Å and 6 Hf at 3.19 Å", "Hf": "4 Ru at 2.76 Å, 4 Pt at 2.76 Å and 6 Mg at 3.19 Å", "Ru": "4 Hf at 2.76 Å, 4 Mg at 2.76 Å and 6 Pt at 3.19 Å", "Pt": "4 Mg at 2.76 Å, 4 Hf at 2.76 Å and 6 Ru at 3.19 Å"}, "lowest_mixture_of_other_formulas": [{"formula": "HfRu", "space_group": "Pm-3m", "share_of_atoms": 0.5, "formation_energy_eV_per_atom": -0.864, "structure_is_from": "the Materials Project"}, {"formula": "MgPt", "space_group": "P4/mmm", "share_of_atoms": 0.5, "formation_energy_eV_per_atom": -0.912, "structure_is_by_analogy": true}], "energy_above_that_mixture_meV_per_atom": 69}, "structure": {"cell": {"a": 6.372}, "sites": [["Mg", "4a", 0, 0, 0], ["Hf", "4b", 0.5, 0.5, 0.5], ["Ru", "4c", 0.25, 0.25, 0.25], ["Pt", "4d", 0.75, 0.75, 0.75]], "relaxed_in": "r²SCAN", "before_relaxation": {"source": "a calculated one from the Alexandria database", "space_group": "F-43m", "cell": {"a": 6.41}, "sites": [["Mg", "4a", 0, 0, 0], ["Hf", "4b", 0.5, 0.5, 0.5], ["Ru", "4c", 0.25, 0.25, 0.25], ["Pt", "4d", 0.75, 0.75, 0.75]]}}, "notes_on_the_results": {"notes": ["The formation energy is relative to hcp Mg, hcp Hf, hcp Ru and fcc Pt.", "No lower state came from starting with parallel spins.", "It has no gap, as the valence and conduction bands overlap, by at least 0.49 eV.", "With spin–orbit coupling it has no gap, as the valence and conduction bands overlap by at least 0.31 eV. Without it there is none, as they overlap by at least 0.49 eV. The two overlaps come from different k-points, so a change in them needn't all be the coupling's."]}, "run_times": {"relaxation_and_ground_state": ["The learned potential PET-MAD, first guess at the structure, which DFT may not use (4 atoms): 11 s on 4 vCPUs (AMD EPYC).", "r²SCAN single point, 4 runs (4 atoms): from 6 s (5×5×5 k-mesh, spin-polarised) to 14 s (8×8×8 k-mesh, spin-polarised, light settings) on 4 vCPUs, summing to 35 s.", "r²SCAN relaxation, 2 runs (4 atoms, 4 steps): 9 s (8×8×8 k-mesh) and 23 s (15×15×15 k-mesh) on 4 vCPUs (AMD EPYC).", "r²SCAN single point with band energies, 4 runs (4 atoms, 9×9×9 k-mesh): from 6 s (bands at 6 k-points) to 16 s (bands at 132 k-points) on 4 vCPUs, summing to 44 s.", "r²SCAN single point with density of states (4 atoms, 13×13×13 k-mesh): 12 s on 4 vCPUs (AMD EPYC).", "r²SCAN+SOC single point with density of states (4 atoms, 13×13×13 k-mesh): 12 s on 16 vCPUs (AMD EPYC).", "r²SCAN+SOC single point with band energies (4 atoms, 13×13×13 k-mesh, bands at 9 k-points): 25 s on 4 vCPUs (AMD EPYC).", "Together these used 14 vCPU-minutes."]}}